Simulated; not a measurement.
{"series": "A molecule parts over two of the surface's atoms (the etchant: HF; the proton's relay: none; the cation's halogens: F₄; the atoms to which its halves are drawn: a cation and O)", "what_changes": "the surface and its site", "about": "These values are gathered from the members' own records, and the series may have further members that aren't given here. A pair of members is compared in the methods that have both. The methods disagree on it if two put it in opposite orders, each by more than any stated margin, and it's otherwise too close to tell if one is within that margin. Signs are counted likewise. A percentage is null where the mean size is within the margin. Agreement between methods doesn't show that they're right.", "quantities": [{"quantity": "the adsorption energy, in eV", "methods_and_checks": ["Plane-wave PAW DFT on slabs in the DFT code, with no zero-point terms. A learned potential proposed the structures, r²SCAN+rVV10 converged them, and any other method is a single point on those. This sort of step hasn't been checked against measurements. Where 17 saddles from the same search were set against experiments, mostly for small molecules on silicon and metals, r²SCAN+rVV10's energy from the gas was off by 0.38 eV on average (70% of their mean size), and too low in 16. RPBE has no dispersion term, so can put a state that dispersion binds, as it does a large adsorbed molecule, far too high. The methods' agreement is therefore also counted without it."], "members": [{"member": "amorphous HfO₂ with 6.7 F per nm²; site 2, Hf and O", "note": "Its own record lists a doubt. Its path starts with one bond already parted, for which no saddle was located. Its path starts after some of the surface's atoms have changed their bonds, whose barrier wasn't calculated. In its path's product the new halogen lies nearer to a second cation, Hf79.", "r²SCAN+rVV10": -1.16, "HSE06-D3(BJ)": -1.06, "rev-vdW-DF2": -0.98, "RPBE": -0.64, "ωB97M-V": -1.03}, {"member": "fluorinated monoclinic HfO₂(-111), with 18.3 F per nm²; site 2, Hf and O", "r²SCAN+rVV10": -0.82, "HSE06-D3(BJ)": -0.71, "rev-vdW-DF2": -0.62, "RPBE": -0.08, "ωB97M-V": -0.73}], "agreement": {"margin": 0.03, "all methods but RPBE": {"on_each_member's_sign": {"agree": 2, "disagree": 0}, "on_each_pair's_order": {"agree": 1, "disagree": 0}}, "all methods": {"on_each_member's_sign": {"agree": 2, "disagree": 0}, "on_each_pair's_order": {"agree": 1, "disagree": 0}}, "HSE06-D3(BJ) against r²SCAN+rVV10": {"on_each_member's_sign": {"agree": 2, "disagree": 0}, "on_each_pair's_order": {"agree": 1, "disagree": 0}, "mean_difference": 0.105, "mean_absolute_difference_as_percent_of_the_mean_size": 10.6, "mean_absolute_difference_in_changes_between_members_as_percent_of_their_mean_size": 2.9}, "rev-vdW-DF2 against r²SCAN+rVV10": {"on_each_member's_sign": {"agree": 2, "disagree": 0}, "on_each_pair's_order": {"agree": 1, "disagree": 0}, "mean_difference": 0.19, "mean_absolute_difference_as_percent_of_the_mean_size": 19.2, "mean_absolute_difference_in_changes_between_members_as_percent_of_their_mean_size": 5.9}, "ωB97M-V against r²SCAN+rVV10": {"on_each_member's_sign": {"agree": 2, "disagree": 0}, "on_each_pair's_order": {"agree": 1, "disagree": 0}, "mean_difference": 0.11, "mean_absolute_difference_as_percent_of_the_mean_size": 11.1, "mean_absolute_difference_in_changes_between_members_as_percent_of_their_mean_size": 11.8}, "RPBE against r²SCAN+rVV10": {"on_each_member's_sign": {"agree": 2, "disagree": 0}, "on_each_pair's_order": {"agree": 1, "disagree": 0}, "mean_difference": 0.63, "mean_absolute_difference_as_percent_of_the_mean_size": 63.6, "mean_absolute_difference_in_changes_between_members_as_percent_of_their_mean_size": 64.7}}}]}